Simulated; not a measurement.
{"formula": "KCuSe", "space_group": "P6_3/mmc", "property": "Bader charges", "method": {"name": "r²SCAN, with Bader's analysis of the density", "program": "our DFT code", "known_error": "In our tests on over 100 crystals, our DFT code's and VASP's mean charges of an element differed by 0.01 e in the median, and by about 0.3 e at most, in perchlorates, where our DFT code's match a calculation with all the electrons."}, "notes": ["A Bader charge is not an oxidation state: in a salt it's usually smaller, and in an alloy it also counts how the atoms share the space.", "Our own script averages the atoms' charges, and gives any maximum of the density on a bond between two like atoms of a non-metal or metalloid to those atoms.", "The remaining notes are on the crystal's structure and ground state.", "A real form can lie above another if it is made at high pressure or temperature. DFT can also misrank two forms, as r²SCAN puts rutile above anatase, and hcp Co above bcc.", "r²SCAN puts Cu's and Ag's filled d levels too high, so such a compound's gap is typically 0.6 to 1.1 eV too narrow, and can close."], "values": {"mean_charges_e": {"K": 0.78, "Cu": 0.21, "Se": -1.0}, "mean_basin_volumes_Å3": {"K": 20.7, "Cu": 18.9, "Se": 32.7}}, "structure": {"cell": {"a": 4.157, "c": 9.654}, "sites": [["K", "2a", 0, 0, 0], ["Cu", "2c", "1/3", "2/3", 0.25], ["Se", "2d", "1/3", "2/3", 0.75]], "relaxed_in": "r²SCAN", "starting_structure": "a measured one from the Crystallography Open Database"}, "ground_state": {"method": "r²SCAN", "program": "our DFT code", "energy_above_hull_meV_per_atom": 13, "magnetic_order": "none"}, "notes_on_the_results": {"notes": ["The remaining notes are on the crystal's structure and ground state.", "Another structure of this formula, one from Alexandria in space group Cmcm, lies 8 meV per atom below the crystal."]}, "run_times": {"this_property": ["Our DFT code, r²SCAN single point with Bader charges (6 atoms, 324 k-points): 16 s on 4 vCPUs (Intel Xeon)."]}}